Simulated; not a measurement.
{"formula": "BaCuAs2O7", "space_group": "P2_1/c", "property": "dielectric response", "method": {"name": "r²SCAN finite displacements for the vibrations and the Born charges, by forces and Berry phases, and HSE06 perturbation theory for the electronic permittivity, at 0 K, in its magnetic order", "program": "dft", "known_error": "In our tests of this method on magnetic insulators in which HSE06 gave a value, most of them with a U, the electronic permittivity was typically 5% from the measured one (12 crystals, whose mean errors reached 10%), and the static one typically 7% (15, many measured at room temperature, whose mean errors reached 21%)."}, "notes": ["Perturbation theory here doesn't take r²SCAN with spin, so the electronic permittivity is HSE06's, on the same structure.", "The indices and the reflectance, at normal incidence, hold well below the gap and above the vibrations, and the polarisability is by Clausius and Mossotti's relation. A single permittivity is a mean over directions, and the single index and the reflectance follow from the mean electronic permittivity. The principal indices are listed lowest first, and the birefringence is their spread.", "Tensors have x along a and y in the plane of a and b, and a Born tensor is that of the atom at its site's listed position, with a row for each direction of the field. An element's sites are numbered in the structure's order.", "The listed frequencies are harmonic, at Γ and transverse, with each degenerate set given once. Stability away from Γ wasn't calculated.", "The remaining notes are on the crystal's structure and ground state.", "r²SCAN can choose the wrong magnetic order, or give one to a crystal that really has none."], "caution": "The crystal's structure or ground state is in some doubt; see the notes after the results.", "structure": {"cell": {"a": 5.821, "b": 8.441, "c": 14.154, "beta": 112.73}, "sites": [["Ba", "4e", -0.0012, 0.1509, 0.2132], ["Cu", "4e", 0.3388, 0.6402, 0.6208], ["As", "4e", 0.336, 0.1821, 0.0064], ["As", "4e", 0.4036, 0.0336, 0.6557], ["O", "4e", 0.1012, 0.1587, 0.8948], ["O", "4e", 0.1609, 0.0585, 0.6874], ["O", "4e", 0.3041, 0.0909, 0.1074], ["O", "4e", 0.3308, 0.1136, 0.5336], ["O", "4e", 0.3365, 0.6249, 0.7621], ["O", "4e", 0.3713, 0.649, 0.488], ["O", "4e", 0.4911, 0.6538, 0.1498]], "relaxed_in": "r²SCAN", "starting_structure": "a calculated one from the Materials Project"}, "values": {"static_permittivity": 7.67, "electronic_permittivity": 3.08, "ionic_permittivity": 4.58, "refractive_index": 1.76, "principal_refractive_indices": [1.71, 1.772, 1.783], "birefringence": 0.073, "reflectance_below_the_gap": 0.075, "electronic_polarisability_Å3_per_formula_unit": 15.7, "static_permittivity_tensor": [[7.39, 0, -0.15], [0, 7.87, 0], [-0.15, 0, 7.73]], "electronic_permittivity_tensor": [[2.97, 0, -0.09], [0, 3.18, 0], [-0.09, 0, 3.09]], "born_charges_e": [{"site": "Ba", "mean": 2.79, "tensor": [[2.99, 0.21, -0.02], [-0.02, 2.71, 0.14], [-0.06, 0.34, 2.67]]}, {"site": "Cu", "mean": 2.01, "tensor": [[1.63, 0.09, -0.48], [0.35, 2.31, 0.14], [-0.29, 0.36, 2.07]]}, {"site": "As1", "mean": 3.63, "tensor": [[3.41, -0.3, 0.11], [0.15, 4.01, -0.41], [-0.67, 0.84, 3.48]]}, {"site": "As2", "mean": 3.66, "tensor": [[3.05, -0.12, -0.23], [-0.32, 4.15, -0.86], [0.12, 0.25, 3.78]]}, {"site": "O1", "mean": -1.68, "tensor": [[-1.68, -0.04, -0.39], [-0.11, -1.34, 0.03], [-0.36, -0.1, -2.04]]}, {"site": "O2", "mean": -1.72, "tensor": [[-2.15, 0.08, 0.42], [0.07, -1.7, 0.14], [0.34, 0, -1.29]]}, {"site": "O3", "mean": -1.68, "tensor": [[-1.42, -0.07, 0.4], [-0.21, -2.01, 0.58], [0.51, 0.32, -1.63]]}, {"site": "O4", "mean": -1.88, "tensor": [[-0.92, -0.3, 0.26], [-0.21, -2.6, 1.09], [0.27, 1.12, -2.11]]}, {"site": "O5", "mean": -1.76, "tensor": [[-1.58, 0.22, -0.09], [0.22, -1.59, 0.23], [-0.29, 0.32, -2.1]]}, {"site": "O6", "mean": -1.67, "tensor": [[-2.12, -0.25, 0.09], [-0.14, -1.2, -0.09], [0.51, 0.16, -1.71]]}, {"site": "O7", "mean": -1.69, "tensor": [[-1.21, -0.19, -0.07], [-0.3, -2.75, 0.1], [-0.08, 0.42, -1.12]]}], "infrared_active_frequencies_cm-1": [72, 79, 80, 88, 92, 97, 107, 108, 118, 121, 122, 131, 141, 144, 145, 148, 164, 176, 178, 185, 207, 214, 226, 236, 253, 264, 265, 277, 281, 292, 297, 300, 302, 314, 317, 349, 351, 369, 387, 391, 406, 439, 453, 472, 486, 487, 494, 548, 556, 751, 762, 789, 791, 793, 804, 828, 841, 873, 880, 882, 897, 898, 911], "permittivity_that_each_adds": [0.04, 0.09, 0.02, 0.18, 0.43, 0.07, 0.01, 0.29, 0.03, 0.01, 0.02, 0.0, 0.7, 0.18, 0.0, 0.04, 0.0, 0.03, 0.07, 0.08, 0.02, 0.0, 0.01, 0.08, 0.0, 0.0, 0.25, 0.1, 0.0, 0.09, 0.12, 0.0, 0.03, 0.02, 0.0, 0.14, 0.07, 0.3, 0.04, 0.01, 0.15, 0.11, 0.0, 0.04, 0.04, 0.04, 0.01, 0.02, 0.03, 0.09, 0.08, 0.05, 0.01, 0.07, 0.09, 0.03, 0.0, 0.02, 0.03, 0.03, 0.01, 0.02, 0.0], "other_optical_frequencies_cm-1": [59, 60, 74, 86, 90, 90, 95, 97, 104, 107, 112, 115, 119, 132, 137, 140, 144, 145, 157, 159, 177, 184, 187, 195, 213, 216, 244, 244, 254, 273, 278, 282, 303, 311, 325, 329, 341, 342, 368, 370, 375, 388, 390, 434, 441, 456, 461, 473, 487, 494, 570, 570, 747, 755, 777, 783, 797, 812, 815, 823, 874, 880, 881, 882, 896, 900], "highest_polar_longitudinal_frequency_cm-1": 928}, "ground_state": {"method": "r²SCAN", "program": "dft", "energy_above_hull_meV_per_atom": 0, "magnetic_order": "antiferromagnetic"}, "notes_on_the_results": {"notes": ["Of the 4.58 that the ions add to the mean permittivity, 0.70 comes from the vibration at 141 cm⁻¹ (kinetic energy 42% Cu, 27% O, 18% As and 13% Ba) and 0.43 from that at 92 cm⁻¹ (56% Ba, 16% Cu, 15% O and 14% As). The lowest vibration that adds 0.1 or more is at 88 cm⁻¹ (59% Ba, 20% O and 13% As), and adds 0.18. The polar vibrations' mean frequency, weighted by what each adds and taken over inverse squares, is 152 cm⁻¹.", "The lowest optical vibration's kinetic energy is 63% Ba, 18% As and 13% O, and the highest one's 79% O and 21% As.", "The structure's symmetry forbids piezoelectricity.", "For comparison, the crystal was relaxed again and calculated wholly in PBEsol, with a U of 7 eV on Cu. Its volume there is 1.2% smaller. Its gap on the k-mesh is then 2.26 eV. That gives a mean electronic permittivity of 3.61 and a static one of 8.72, with the lowest vibration at 56 cm⁻¹. That relaxation, and any run in PBEsol with phonons or Berry phases, count in this record's times, but not in its values.", "The remaining notes are on the crystal's structure and ground state.", "Without a U, the gap in r²SCAN of a compound with moments on an open d shell can be several times too narrow."]}, "run_times": {"this_property": ["r²SCAN finite-difference Γ-point phonons with their ground state (44 atoms, 24 k-points, spin-polarised): 50 min on 16 vCPUs (AMD EPYC).", "r²SCAN single point with Berry-phase polarisation, 67 runs (44 atoms, 60 k-points, spin-polarised): 58 s to 2.2 min each on 16 vCPUs (AMD EPYC), summing to 96 min.", "HSE06 single point (44 atoms, 8 k-points, spin-polarised): 3.0 min on 16 vCPUs (AMD EPYC).", "HSE06 DFPT permittivity and Born charges with their ground state (44 atoms, 8 k-points, further k-points of its own for the field's response, spin-polarised): 17 min on 32 vCPUs (AMD EPYC).", "PBEsol+U single point, 3 runs (44 atoms, spin-polarised): from 20 s (16 k-points) to 63 s (60 k-points) on 16 vCPUs (AMD EPYC), summing to 1.8 min.", "PBEsol+U search for the lowest filling of the orbitals (44 atoms, 4 k-points, spin-polarised, light settings): 38 s on 4 vCPUs (AMD EPYC).", "PBEsol+U relaxation (44 atoms, 16 k-points, spin-polarised, 7 steps): 65 s on 16 vCPUs (AMD EPYC).", "PBEsol+U single point with band energies, 2 runs (44 atoms, 60 k-points, spin-polarised): 2.1 min (bands at 54 k-points) and 2.3 min (bands at 91 k-points) on 16 vCPUs (AMD EPYC).", "PBEsol+U DFPT Γ-point phonons, permittivity and Born charges with their ground state (44 atoms, 24 k-points, further k-points of its own for the field's response, spin-polarised): 21 min on 16 vCPUs (AMD EPYC).", "Together these used 56 vCPU-hours."]}}